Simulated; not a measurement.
{"formula": "CaY4Cu5", "space_group": "P4/mmm", "property": "Bader charges", "method": {"name": "r²SCAN, with Bader's analysis of the density", "program": "our DFT code", "known_error": "In our tests on over 100 crystals, our DFT code's and VASP's mean charges of an element differed by 0.01 e in the median, and by about 0.3 e at most, in perchlorates, where our DFT code's match a calculation with all the electrons."}, "notes": ["Sites are numbered by element in the order of the structure's list, and are given only where an element's atoms differ by 0.05 e or more.", "A Bader charge is not an oxidation state: in a salt it's usually smaller, and in an alloy it also counts how the atoms share the space.", "Our own script averages the atoms' charges, and gives any maximum of the density on a bond between two like atoms of a non-metal or metalloid to those atoms.", "Electrons between the atoms, as in an electride, count as an atom's unless the density has a maximum there."], "values": {"mean_charges_e": {"Ca": 1.29, "Y": 1.51, "Cu": -1.46}, "charges_of_unlike_sites_e": {"Cu1": -1.51, "Cu2": -1.43, "Cu3": -1.47}, "mean_basin_volumes_Å3": {"Ca": 15.1, "Y": 16.7, "Cu": 25.7}}, "structure": {"cell": {"a": 3.477, "c": 17.415}, "sites": [["Ca", "1a", 0, 0, 0], ["Y", "2g", 0, 0, 0.2024], ["Y", "2g", 0, 0, 0.4009], ["Cu", "1d", 0.5, 0.5, 0.5], ["Cu", "2h", 0.5, 0.5, 0.1122], ["Cu", "2h", 0.5, 0.5, 0.3009]], "relaxed_in": "r²SCAN", "starting_structure": "a calculated one from the Alexandria database"}, "ground_state": {"method": "r²SCAN", "program": "our DFT code", "energy_above_hull_meV_per_atom": 40, "magnetic_order": "none"}, "run_times": {"this_property": ["Our DFT code, r²SCAN single point with Bader charges (10 atoms, 392 k-points): 30 s on 4 vCPUs (AMD EPYC)."]}}